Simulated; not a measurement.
{"formula": "SmFe3(BO3)4", "space_group": "R32", "property": "surface energy and band edges", "of": {"face": "(0 1 -1 2)", "termination": "half a plane of O, with FeB at 0.49 Å, half a plane of O at 0.59 Å and O at 0.86 Å beneath it as cut"}, "method": {"name": "r²SCAN+U (U = 2.5 eV on Fe) on a slab, with HSE06 for the band edges that are marked so", "program": "our DFT code", "known_error": "Magnets with a gap are untested, and on ten faces of other crystals ionisation energies were on average 0.8 eV too low in r²SCAN and 0.4 eV off in HSE06, and up to 1.7 and 1.1 too low. No slab in those tests had a U."}, "notes": ["The slab was started in the crystal's magnetic order, and no other was tried at the face.", "The band edges are the crystal's own, and leave out the face's states in the gap.", "The moments are sizes, for each element's outermost atoms, however deep those lie. Each is within a sphere whose radius is about 0.4 of its atom's shortest bond, so a change in that bond at the face changes the value by that alone.", "The cut isn't flat, but goes round some atoms.", "The cut breaks 10.3 Fe–O (1.97 to 2.05 Å) and 3.4 Sm–O (2.38 Å) bonds per nm², for the two new faces together.", "With a U, the d or f electrons at a face may have several states, and no other was sought.", "The band edges leave out the 4f levels of Sm, which may really lie in the gap and set the ionisation energy or the affinity.", "The slab is bare and stoichiometric. A learned potential (PET-OMat) chose its cut and starting positions, from which r²SCAN+U relaxed it, with its middle held. A reconstruction may have been missed.", "The remaining notes are on the crystal's structure and ground state.", "Sm is calculated as trivalent, with its 4f electrons held in the core, so their moment and levels are left out. Its PAW file is pslibrary's, regenerated with an added f projector that was set by agreement with VASP.", "Sm's empty 4f level may really lie below the conduction band, and narrow the gap.", "In our tests on oxides, the gap in r²SCAN with a U missed measured ones by 0.5 eV on average, and was about as often too wide as too narrow.", "r²SCAN+U can choose the wrong magnetic order, or give one to a crystal that really has none."], "caution": "Some of these results are doubtful; see the notes after them.", "structure": {"cell": {"a": 9.59, "c": 7.614}, "sites": [["Sm", "3a", 0, 0, 0], ["Fe", "9d", 0.4509, 0, 0], ["B", "3b", 0, 0, 0.5], ["B", "9e", 0.5517, 0, 0.5], ["O", "9e", 0.1437, 0, 0.5], ["O", "9e", 0.4083, 0, 0.5], ["O", "18f", 0.0241, 0.8119, 0.1835]], "relaxed_in": "r²SCAN+U (U = 2.5 eV on Fe)", "starting_structure": "a measured one from the Crystallography Open Database", "slab": {"atoms": 200, "thickness_A": 17.3, "surface_cell": {"a": 9.59, "b": 12.18, "gamma": 90.0}}}, "values": {"surface_energy_J_per_m2": 1.09, "ionisation_energy_eV": 6.79, "electron_affinity_eV": 4.12, "ionisation_energy_hse06_eV": 7.57, "electron_affinity_hse06_eV": 3.81, "gap_at_face_eV": 1.82, "filled_surface_states_above_valence_top_eV": 0.48, "empty_surface_states_below_conduction_bottom_eV": 0.37, "tensile_surface_stress_averaged_over_directions_N_per_m": 1.7, "outer_atoms_move_out_from_slab_middle_A": {"O": -0.3}, "moment_within_spheres_of_topmost_atoms_μB": {"Fe": 3.8}, "their_moment_within_spheres_in_the_crystal_μB": {"Fe": 4.04}}, "ground_state": {"method": "r²SCAN+U", "program": "our DFT code", "energy_above_hull_meV_per_atom": 16, "magnetic_order_without_4f_moments": "antiferromagnetic"}, "notes_on_the_results": {"notes": ["The surface stress isn't converged with thickness: a thinner slab gives 1.4 N/m.", "The remaining notes are on the crystal's structure and ground state.", "Learned potentials relaxed some other structures of this formula and put them higher, and DFT didn't calculate them, so one may still be lower."]}, "run_times": {"this_property": ["The learned potential PET-OMat, first guess at the structure, which DFT may not use (40 atoms): 15 s on 4 vCPUs (AMD EPYC).", "The learned potential PET-OMat, screening and relaxations of candidate slabs, 5 runs: from 9 s (at most 96 atoms) to 19 min (at most 200 atoms, 9 faces) on 16 vCPUs (AMD EPYC), summing to 33 min.", "Our DFT code, r²SCAN+U single point, 18 runs (spin-polarised): from 25 s (40 atoms, 42 k-points) to 8.5 min (320 atoms, 4 k-points, cell with vacuum) on 16 vCPUs, summing to 57 min.", "Our DFT code, r²SCAN+U relaxation in a fixed cell, 6 runs (spin-polarised, cell with vacuum): from 1.7 min (80 atoms, 6 k-points, 7 steps) to 8.6 min (200 atoms, 4 k-points, 6 steps) on 16 vCPUs (AMD EPYC), summing to 30 min.", "Our DFT code, r²SCAN+U relaxation in a fixed cell, 2 runs (320 atoms, 4 k-points, spin-polarised, cell with vacuum, 6 steps): 8.2 to 9.3 min each on 32 vCPUs (AMD EPYC).", "Our DFT code, r²SCAN+U single point with band energies, 4 runs (spin-polarised): from 13 s (40 atoms, 3×3×3 k-mesh, bands at 1 k-point) to 27 min (320 atoms, 4 k-points, bands at 14 k-points, cell with vacuum) on 16 vCPUs (AMD EPYC), summing to 40 min.", "Our DFT code, r²SCAN+U single point with band energies (320 atoms, 4 k-points, bands at 14 k-points, spin-polarised, cell with vacuum): 17 min on 32 vCPUs (AMD EPYC).", "Our DFT code, HSE06 single point with band energies (40 atoms, 3×3×3 k-mesh, bands at 2 k-points, spin-polarised): 6.3 min on 16 vCPUs (AMD EPYC).", "Our DFT code, HSE06 single point, 4 runs (spin-polarised, cell with vacuum): from 44 min to 80 min (both of those: 200 atoms, 1 k-point) on 32 vCPUs, summing to 4.3 h.", "Together these used 202 vCPU-hours.", "These runs were for 4 cuts of its faces together."]}}